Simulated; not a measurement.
{"material": "amorphous B₀.₈Ge₀.₂O₁.₆ on 4H-SiC", "family": "amorphous insulators on GaN and silicon carbide", "design": {"channel": "4H-SiC", "host": "B", "guest": "Ge", "share": 0.2, "nitrogen": 0}, "what": "one periodic stack of amorphous B₀.₈Ge₀.₂O₁.₆ and 4H-SiC(0001), with two interfaces", "formula": "B36C120Ge9H24O84Si120", "method": "Quenched from the melt with the learned potential PET-MAD, and partly relaxed in r²SCAN with the channel's inner planes held. The barriers use this stack's line-up, HSE06 edges for the channel, and dielectric-dependent PBE0 edges for the vibrating glass. The channel is two mirrored halves, whose backs are capped with hydrogen and face each other across a gap.", "check_against_measurements": {"summary": "Barriers for holes were compared with 18 photoemission values from three groups, mostly of simple oxides on GaN. A change of insulator within one group's values was 0.63 eV off, against 1.03 eV for predicting no change, but among the metal oxides alone it was hardly better than predicting no change. Barriers for electrons failed the same check (1.6 eV off, no better than no change), and oxynitrides, the interface's own dipole and the other properties are unchecked.", "properties": {"barrier for holes": {"bar": "missed, with an error in a change of 0.63 eV, where 0.5 was allowed and predicting no change gives 1.03", "least_change_taken_as_resolved": "0.65 eV"}}, "failed": {"barrier for electrons": "an error in a change of 1.63 eV, against a bar of 0.50 and 1.60 for predicting no change"}}, "known_limit": "Against 12 measured cases on GaN and SiC, ten of this method's conduction edges were within about 0.8 eV, as often high as low. MgO's was about 3 eV too low, and that of an oxide of Al and Ti 1.5 eV too high. So a change in the barrier for electrons between insulators was no better than predicting none.", "caveats": ["By our own rule, a cell is partly crystallised if its cations' strongest Bragg peak is over half a perfect crystal's. Glassy ones have 0.15 to 0.4 of it, and some lie between.", "The hybrid's gaps of these glasses can miss those of real films by about 2 eV either way. Silica's is 9.9 eV against a measured 8.9 (Afanas'ev and Stesmans, 2000), and MgO's barriers on GaN are 2.3 eV for holes and 0.1 for electrons, against a measured 1.2 and 2.8 (Supardan and colleagues, 2019)."], "quench_ps": 13.8, "partly_crystallised": false, "strongest_bragg_peak_of_the_cations": 0.187, "barriers_ev": {"electrons": 2.476, "holes": 3.833}, "r2scan_gap_at_one_k_point_ev": 0.041, "largest_force_left_ev_angstrom": 0.127, "structure_from_learned_potential": {"lattice_angstrom": [[9.228, 5.328, 0.0], [-9.228, 5.328, 0.0], [0.0, 0.0, 47.449]], "sites_fractional": [["Si", 0.9985, 0.4982, 0.5775], ["Si", 0.1666, 0.8313, 0.5771], ["Si", 0.0013, 0.9952, 0.5774], ["Si", 0.1677, 0.3306, 0.5768], ["Si", 0.3287, 0.6648, 0.5773], ["Si", 0.3287, 0.1706, 0.5776], ["Si", 0.5025, 0.5027, 0.5765], ["Si", 0.6586, 0.8224, 0.5781], ["Si", 0.5023, 0.0051, 0.5779], ["Si", 0.6643, 0.3275, 0.5777], ["Si", 0.8369, 0.6734, 0.5785], ["Si", 0.833, 0.1574, 0.5789], ["C", 0.1644, 0.6643, 0.5632], ["C", 0.3332, 0.003, 0.5653], ["C", 0.1634, 0.1644, 0.5631], ["C", 0.3333, 0.5003, 0.5639], ["C", 0.4972, 0.8338, 0.5652], ["C", 0.4996, 0.3332, 0.5645], ["C", 0.6682, 0.6656, 0.5633], ["C", 0.8294, 0.991, 0.5651], ["C", 0.6704, 0.1653, 0.5639], ["C", 0.8306, 0.4993, 0.5659], ["C", 0.0025, 0.8319, 0.5632], ["C", 0.9982, 0.3294, 0.5654], ["Si", 0.1661, 0.6662, 0.5242], ["Si", 0.3331, 0.0007, 0.525], ["Si", 0.166, 0.166, 0.5241], ["Si", 0.3332, 0.5002, 0.5244], ["Si", 0.4996, 0.8337, 0.525], ["Si", 0.4999, 0.3333, 0.5247], ["Si", 0.6675, 0.6669, 0.5243], ["Si", 0.8322, 0.998, 0.5251], ["Si", 0.6678, 0.1664, 0.5246], ["Si", 0.8326, 0.5001, 0.5253], ["Si", 0.0003, 0.833, 0.5243], ["Si", 0.9993, 0.3323, 0.5251], ["C", 0.1667, 0.5, 0.5113], ["C", 0.3333, 0.8333, 0.5113], ["C", 0.1667, 1.0, 0.5113], ["C", 0.3333, 0.3333, 0.5113], ["C", 0.5, 0.6667, 0.5113], ["C", 0.5, 0.1667, 0.5113], ["C", 0.6667, 0.5, 0.5113], ["C", 0.8333, 0.8333, 0.5113], ["C", 0.6667, 1.0, 0.5113], ["C", 0.8333, 0.3333, 0.5113], ["C", 0.0, 0.6667, 0.5113], ["C", 0.0, 0.1667, 0.5113], ["Si", 0.1667, 0.5, 0.4714], ["Si", 0.3333, 0.8333, 0.4714], ["Si", 0.1667, 1.0, 0.4714], ["Si", 0.3333, 0.3333, 0.4714], ["Si", 0.5, 0.6667, 0.4714], ["Si", 0.5, 0.1667, 0.4714], ["Si", 0.6667, 0.5, 0.4714], ["Si", 0.8333, 0.8333, 0.4714], ["Si", 0.6667, 1.0, 0.4714], ["Si", 0.8333, 0.3333, 0.4714], ["Si", 0.0, 0.6667, 0.4714], ["Si", 0.0, 0.1667, 0.4714], ["C", 0.1667, 0.6667, 0.4581], ["C", 0.3333, 0.0, 0.4581], ["C", 0.1667, 0.1667, 0.4581], ["C", 0.3333, 0.5, 0.4581], ["C", 0.5, 0.8333, 0.4581], ["C", 0.5, 0.3333, 0.4581], ["C", 0.6667, 0.6667, 0.4581], ["C", 0.8333, 0.0, 0.4581], ["C", 0.6667, 0.1667, 0.4581], ["C", 0.8333, 0.5, 0.4581], ["C", 0.0, 0.8333, 0.4581], ["C", 0.0, 0.3333, 0.4581], ["Si", 0.1667, 0.6667, 0.4183], ["Si", 0.3333, 0.0, 0.4183], ["Si", 0.1667, 0.1667, 0.4183], ["Si", 0.3333, 0.5, 0.4183], ["Si", 0.5, 0.8333, 0.4183], ["Si", 0.5, 0.3333, 0.4183], ["Si", 0.6667, 0.6667, 0.4183], ["Si", 0.8333, 0.0, 0.4183], ["Si", 0.6667, 0.1667, 0.4183], ["Si", 0.8333, 0.5, 0.4183], ["Si", 0.0, 0.8333, 0.4183], ["Si", 0.0, 0.3333, 0.4183], ["C", 1.0, 0.5, 0.4052], ["C", 0.1667, 0.8333, 0.4052], ["C", 0.0, 0.0, 0.4052], ["C", 0.1667, 0.3333, 0.4052], ["C", 0.3333, 0.6667, 0.4052], ["C", 0.3333, 0.1667, 0.4052], ["C", 0.5, 0.5, 0.4052], ["C", 0.6667, 0.8333, 0.4052], ["C", 0.5, 1.0, 0.4052], ["C", 0.6667, 0.3333, 0.4052], ["C", 0.8333, 0.6667, 0.4052], ["C", 0.8333, 0.1667, 0.4052], ["Si", 1.0, 0.5, 0.3653], ["Si", 0.1667, 0.8333, 0.3653], ["Si", 0.0, 0.0, 0.3653], ["Si", 0.1667, 0.3333, 0.3653], ["Si", 0.3333, 0.6667, 0.3653], ["Si", 0.3333, 0.1667, 0.3653], ["Si", 0.5, 0.5, 0.3653], ["Si", 0.6667, 0.8333, 0.3653], ["Si", 0.5, 1.0, 0.3653], ["Si", 0.6667, 0.3333, 0.3653], ["Si", 0.8333, 0.6667, 0.3653], ["Si", 0.8333, 0.1667, 0.3653], ["C", 0.1667, 0.6667, 0.352], ["C", 0.3333, 0.0, 0.352], ["C", 0.1667, 0.1667, 0.352], ["C", 0.3333, 0.5, 0.352], ["C", 0.5, 0.8333, 0.352], ["C", 0.5, 0.3333, 0.352], ["C", 0.6667, 0.6667, 0.352], ["C", 0.8333, 0.0, 0.352], ["C", 0.6667, 0.1667, 0.352], ["C", 0.8333, 0.5, 0.352], ["C", 0.0, 0.8333, 0.352], ["C", 0.0, 0.3333, 0.352], ["H", 0.1667, 0.6667, 0.3295], ["H", 0.3333, 0.0, 0.3295], ["H", 0.1667, 0.1667, 0.3295], ["H", 0.3333, 0.5, 0.3295], ["H", 0.5, 0.8333, 0.3295], ["H", 0.5, 0.3333, 0.3295], ["H", 0.6667, 0.6667, 0.3295], ["H", 0.8333, 0.0, 0.3295], ["H", 0.6667, 0.1667, 0.3295], ["H", 0.8333, 0.5, 0.3295], ["H", 0.0, 0.8333, 0.3295], ["H", 0.0, 0.3333, 0.3295], ["Si", 0.9993, 0.4957, 0.9997], ["Si", 0.1722, 0.8407, 0.0004], ["Si", 0.9965, 0.0024, 0.0002], ["Si", 0.1588, 0.3345, 0.9979], ["Si", 0.3344, 0.665, 0.9988], ["Si", 0.341, 0.177, 0.9991], ["Si", 0.5015, 0.4958, 0.9989], ["Si", 0.6722, 0.8401, 0.0001], ["Si", 0.4961, 0.0017, 0.9998], ["Si", 0.6625, 0.3353, 0.9995], ["Si", 0.8383, 0.6663, 0.0004], ["Si", 0.8385, 0.1757, 0.9995], ["C", 0.1681, 0.669, 0.0124], ["C", 0.3347, 0.0059, 0.0142], ["C", 0.1668, 0.1689, 0.0115], ["C", 0.3332, 0.499, 0.012], ["C", 0.501, 0.8345, 0.0124], ["C", 0.5013, 0.336, 0.0156], ["C", 0.6691, 0.6691, 0.0123], ["C", 0.8339, 0.0053, 0.0143], ["C", 0.6654, 0.1671, 0.0123], ["C", 0.8336, 0.4993, 0.0135], ["C", 0.0027, 0.8367, 0.0133], ["C", 0.0006, 0.3353, 0.0155], ["Si", 0.1669, 0.6666, 0.0523], ["Si", 0.3338, 0.0017, 0.0531], ["Si", 0.1668, 0.1676, 0.0519], ["Si", 0.3328, 0.4992, 0.052], ["Si", 0.5001, 0.8333, 0.0524], ["Si", 0.5001, 0.3337, 0.0535], ["Si", 0.6668, 0.6665, 0.0523], ["Si", 0.8336, 0.0015, 0.0532], ["Si", 0.6664, 0.1668, 0.0522], ["Si", 0.8331, 0.4992, 0.0528], ["Si", 0.0007, 0.834, 0.0529], ["Si", 0.0003, 0.3335, 0.0535], ["C", 0.1667, 0.5, 0.0662], ["C", 0.3333, 0.8333, 0.0662], ["C", 0.1667, 1.0, 0.0662], ["C", 0.3333, 0.3333, 0.0662], ["C", 0.5, 0.6667, 0.0662], ["C", 0.5, 0.1667, 0.0662], ["C", 0.6667, 0.5, 0.0662], ["C", 0.8333, 0.8333, 0.0662], ["C", 0.6667, 1.0, 0.0662], ["C", 0.8333, 0.3333, 0.0662], ["C", 0.0, 0.6667, 0.0662], ["C", 0.0, 0.1667, 0.0662], ["Si", 0.1667, 0.5, 0.1061], ["Si", 0.3333, 0.8333, 0.1061], ["Si", 0.1667, 1.0, 0.1061], ["Si", 0.3333, 0.3333, 0.1061], ["Si", 0.5, 0.6667, 0.1061], ["Si", 0.5, 0.1667, 0.1061], ["Si", 0.6667, 0.5, 0.1061], ["Si", 0.8333, 0.8333, 0.1061], ["Si", 0.6667, 1.0, 0.1061], ["Si", 0.8333, 0.3333, 0.1061], ["Si", 0.0, 0.6667, 0.1061], ["Si", 0.0, 0.1667, 0.1061], ["C", 0.1667, 0.6667, 0.1194], ["C", 0.3333, 0.0, 0.1194], ["C", 0.1667, 0.1667, 0.1194], ["C", 0.3333, 0.5, 0.1194], ["C", 0.5, 0.8333, 0.1194], ["C", 0.5, 0.3333, 0.1194], ["C", 0.6667, 0.6667, 0.1194], ["C", 0.8333, 0.0, 0.1194], ["C", 0.6667, 0.1667, 0.1194], ["C", 0.8333, 0.5, 0.1194], ["C", 0.0, 0.8333, 0.1194], ["C", 0.0, 0.3333, 0.1194], ["Si", 0.1667, 0.6667, 0.1592], ["Si", 0.3333, 0.0, 0.1592], ["Si", 0.1667, 0.1667, 0.1592], ["Si", 0.3333, 0.5, 0.1592], ["Si", 0.5, 0.8333, 0.1592], ["Si", 0.5, 0.3333, 0.1592], ["Si", 0.6667, 0.6667, 0.1592], ["Si", 0.8333, 0.0, 0.1592], ["Si", 0.6667, 0.1667, 0.1592], ["Si", 0.8333, 0.5, 0.1592], ["Si", 0.0, 0.8333, 0.1592], ["Si", 0.0, 0.3333, 0.1592], ["C", 1.0, 0.5, 0.1723], ["C", 0.1667, 0.8333, 0.1723], ["C", 0.0, 0.0, 0.1723], ["C", 0.1667, 0.3333, 0.1723], ["C", 0.3333, 0.6667, 0.1723], ["C", 0.3333, 0.1667, 0.1723], ["C", 0.5, 0.5, 0.1723], ["C", 0.6667, 0.8333, 0.1723], ["C", 0.5, 1.0, 0.1723], ["C", 0.6667, 0.3333, 0.1723], ["C", 0.8333, 0.6667, 0.1723], ["C", 0.8333, 0.1667, 0.1723], ["Si", 1.0, 0.5, 0.2123], ["Si", 0.1667, 0.8333, 0.2123], ["Si", 0.0, 0.0, 0.2123], ["Si", 0.1667, 0.3333, 0.2123], ["Si", 0.3333, 0.6667, 0.2123], ["Si", 0.3333, 0.1667, 0.2123], ["Si", 0.5, 0.5, 0.2123], ["Si", 0.6667, 0.8333, 0.2123], ["Si", 0.5, 1.0, 0.2123], ["Si", 0.6667, 0.3333, 0.2123], ["Si", 0.8333, 0.6667, 0.2123], ["Si", 0.8333, 0.1667, 0.2123], ["C", 0.1667, 0.6667, 0.2255], ["C", 0.3333, 0.0, 0.2255], ["C", 0.1667, 0.1667, 0.2255], ["C", 0.3333, 0.5, 0.2255], ["C", 0.5, 0.8333, 0.2255], ["C", 0.5, 0.3333, 0.2255], ["C", 0.6667, 0.6667, 0.2255], ["C", 0.8333, 0.0, 0.2255], ["C", 0.6667, 0.1667, 0.2255], ["C", 0.8333, 0.5, 0.2255], ["C", 0.0, 0.8333, 0.2255], ["C", 0.0, 0.3333, 0.2255], ["H", 0.1667, 0.6667, 0.2481], ["H", 0.3333, 0.0, 0.2481], ["H", 0.1667, 0.1667, 0.2481], ["H", 0.3333, 0.5, 0.2481], ["H", 0.5, 0.8333, 0.2481], ["H", 0.5, 0.3333, 0.2481], ["H", 0.6667, 0.6667, 0.2481], ["H", 0.8333, 0.0, 0.2481], ["H", 0.6667, 0.1667, 0.2481], ["H", 0.8333, 0.5, 0.2481], ["H", 0.0, 0.8333, 0.2481], ["H", 0.0, 0.3333, 0.2481], ["O", 0.7577, 0.3088, 0.9086], ["O", 0.7433, 0.5494, 0.8857], ["O", 0.9791, 0.4542, 0.8827], ["B", 0.7526, 0.9082, 0.7882], ["Ge", 0.5918, 0.6256, 0.825], ["B", 0.8728, 0.6618, 0.8939], ["B", 0.9846, 0.6595, 0.809], ["O", 0.1996, 0.859, 0.9662], ["O", 0.9352, 0.5657, 0.7866], ["O", 0.6346, 0.7582, 0.7944], ["Ge", 0.6377, 0.3702, 0.9006], ["B", 0.5075, 0.3376, 0.9551], ["O", 0.0636, 0.7193, 0.7473], ["B", 0.3269, 0.7009, 0.7858], ["O", 0.5058, 0.5216, 0.6106], ["O", 0.5367, 0.1607, 0.6532], ["O", 0.0013, 0.7973, 0.8044], ["B", 0.1232, 0.9675, 0.6809], ["B", 0.0152, 0.5525, 0.6767], ["O", 0.4333, 0.4847, 0.8109], ["O", 0.7693, 0.213, 0.7555], ["O", 0.0254, 0.4686, 0.6972], ["O", 0.9389, 0.7822, 0.8766], ["O", 0.498, 0.8293, 0.67], ["O", 0.0175, 0.9917, 0.6109], ["B", 0.5758, 0.6165, 0.7209], ["O", 0.5119, 0.6309, 0.6529], ["O", 0.6538, 0.2925, 0.7065], ["O", 0.9444, 0.2714, 0.7891], ["O", 0.6949, 0.5422, 0.827], ["O", 0.3129, 0.6227, 0.8095], ["O", 0.9862, 0.3433, 0.9248], ["B", 0.5179, 0.9381, 0.6878], ["O", 0.6464, 0.2976, 0.6117], ["B", 0.6751, 0.1009, 0.7719], ["B", 0.2628, 0.2733, 0.625], ["O", 0.3726, 0.2057, 0.9659], ["O", 0.8923, 0.5539, 0.6713], ["O", 0.5009, 0.2413, 0.8113], ["Ge", 0.6222, 0.3539, 0.8368], ["O", 0.1455, 0.6375, 0.6626], ["O", 0.3864, 0.2371, 0.6902], ["B", 0.8308, 0.8878, 0.9544], ["B", 0.313, 0.4934, 0.8061], ["O", 0.1729, 0.9268, 0.7038], ["B", 0.54, 0.2186, 0.7853], ["O", 0.9633, 0.9809, 0.9664], ["O", 0.0648, 0.8803, 0.6585], ["O", 0.5361, 0.2978, 0.8689], ["B", 0.88, 0.712, 0.9401], ["Ge", 0.5597, 0.2981, 0.6763], ["B", 0.3299, 0.8937, 0.9538], ["O", 0.4024, 0.9557, 0.6931], ["O", 0.0097, 0.51, 0.6118], ["O", 0.9974, 0.4702, 0.9665], ["O", 0.7721, 0.3292, 0.8353], ["Ge", 0.9497, 0.4431, 0.847], ["O", 0.4628, 0.9799, 0.9659], ["O", 0.6248, 0.7828, 0.612], ["O", 0.6461, 0.4648, 0.6601], ["B", 0.568, 0.1666, 0.6256], ["Ge", 0.6545, 0.3996, 0.7341], ["O", 0.7014, 0.9884, 0.7782], ["O", 0.5383, 0.6866, 0.7023], ["B", 0.922, 0.8583, 0.8107], ["O", 0.8666, 0.6653, 0.967], ["O", 0.5562, 0.0978, 0.7825], ["O", 0.2417, 0.7583, 0.7814], ["B", 0.9724, 0.3509, 0.7139], ["O", 0.6509, 0.027, 0.6996], ["B", 0.6229, 0.81, 0.8736], ["B", 0.8553, 0.8286, 0.8644], ["B", 0.2694, 0.216, 0.6748], ["B", 0.9063, 0.3674, 0.9064], ["O", 0.3135, 0.6617, 0.6119], ["O", 0.1963, 0.375, 0.7952], ["O", 0.5437, 0.8532, 0.8874], ["O", 0.7956, 0.7145, 0.6633], ["O", 0.3396, 0.6185, 0.9145], ["O", 0.7967, 0.1571, 0.6598], ["B", 0.548, 0.6484, 0.6254], ["B", 0.334, 0.6904, 0.9369], ["O", 0.1711, 0.8181, 0.6115], ["Ge", 0.9121, 0.8551, 0.6383], ["O", 0.2863, 0.3047, 0.6526], ["O", 0.6164, 0.6749, 0.7482], ["O", 0.6375, 0.3367, 0.9663], ["O", 0.8904, 0.9354, 0.7907], ["B", 0.9433, 0.6051, 0.7586], ["O", 0.8496, 0.8443, 0.8354], ["O", 0.9295, 0.6581, 0.9196], ["O", 0.0117, 0.3758, 0.7425], ["O", 0.5513, 0.7009, 0.8529], ["O", 0.5779, 0.4924, 0.7167], ["O", 0.0102, 0.621, 0.8345], ["O", 0.342, 0.6625, 0.9648], ["O", 0.1839, 0.3235, 0.6109], ["B", 0.9909, 0.3359, 0.9547], ["O", 0.7659, 0.8598, 0.8793], ["O", 0.1356, 0.1034, 0.681], ["O", 0.3241, 0.8155, 0.9301], ["O", 0.8317, 0.5315, 0.7407], ["O", 0.8911, 0.2108, 0.7061], ["O", 0.8479, 0.7025, 0.6121], ["O", 0.0558, 0.3757, 0.8328], ["B", 0.5487, 0.7081, 0.7677], ["O", 0.8371, 0.9676, 0.6483], ["B", 0.2046, 0.7913, 0.7555], ["B", 0.7822, 0.582, 0.6645], ["B", 0.7788, 0.1297, 0.6882], ["Ge", 0.3426, 0.7374, 0.8855], ["O", 0.8604, 0.2031, 0.9663], ["B", 0.0633, 0.341, 0.8055], ["Ge", 0.1613, 0.6625, 0.6268], ["O", 0.8335, 0.8063, 0.9325], ["O", 0.6999, 0.8568, 0.9659], ["O", 0.3224, 0.198, 0.6117], ["O", 0.4238, 0.7079, 0.7652], ["O", 0.5084, 0.4709, 0.9657], ["O", 0.3095, 0.8885, 0.7386], ["O", 0.5143, 0.0343, 0.612], ["B", 0.9144, 0.2868, 0.7618], ["B", 0.293, 0.9235, 0.7112], ["O", 0.5079, 0.3367, 0.9249], ["B", 0.8252, 0.0822, 0.6397], ["B", 0.5212, 0.7169, 0.6746], ["O", 0.8335, 0.1375, 0.6127], ["O", 0.1233, 0.3327, 0.9649], ["O", 0.557, 0.3129, 0.7641]]}, "structure_after_r2scan": {"lattice_angstrom": [[9.228, 5.328, 0.0], [-9.228, 5.328, 0.0], [0.0, 0.0, 47.449]], "sites_fractional": [["Si", 0.9991, 0.4985, 0.5775], ["Si", 0.1679, 0.8318, 0.577], ["Si", 0.0034, 0.9962, 0.5773], ["Si", 0.1693, 0.3314, 0.5771], ["Si", 0.3298, 0.6651, 0.5772], ["Si", 0.3302, 0.1709, 0.5778], ["Si", 0.5031, 0.5043, 0.5771], ["Si", 0.6608, 0.8246, 0.578], ["Si", 0.5029, 0.005, 0.5779], ["Si", 0.6652, 0.3281, 0.5777], ["Si", 0.8377, 0.6738, 0.5786], ["Si", 0.8345, 0.1587, 0.579], ["C", 0.1647, 0.664, 0.5631], ["C", 0.3339, 0.0031, 0.5653], ["C", 0.1645, 0.1648, 0.5631], ["C", 0.3337, 0.5002, 0.564], ["C", 0.4979, 0.834, 0.5652], ["C", 0.5004, 0.3341, 0.5648], ["C", 0.6686, 0.6658, 0.5634], ["C", 0.831, 0.9922, 0.5651], ["C", 0.6711, 0.1653, 0.5639], ["C", 0.831, 0.4992, 0.5659], ["C", 0.003, 0.8317, 0.5632], ["C", 0.9992, 0.3297, 0.5656], ["Si", 0.1665, 0.6664, 0.5242], ["Si", 0.3334, 0.0011, 0.525], ["Si", 0.1665, 0.1663, 0.5242], ["Si", 0.3335, 0.5003, 0.5245], ["Si", 0.5, 0.834, 0.525], ["Si", 0.5003, 0.334, 0.5249], ["Si", 0.6678, 0.667, 0.5244], ["Si", 0.8328, 0.9984, 0.5251], ["Si", 0.6682, 0.1666, 0.5247], ["Si", 0.8329, 0.5004, 0.5253], ["Si", 0.0007, 0.8333, 0.5243], ["Si", 0.9999, 0.3326, 0.5252], ["C", 0.1667, 0.5, 0.5113], ["C", 0.3333, 0.8333, 0.5113], ["C", 0.1667, 1.0, 0.5113], ["C", 0.3333, 0.3333, 0.5113], ["C", 0.5, 0.6667, 0.5113], ["C", 0.5, 0.1667, 0.5113], ["C", 0.6667, 0.5, 0.5113], ["C", 0.8333, 0.8333, 0.5113], ["C", 0.6667, 1.0, 0.5113], ["C", 0.8333, 0.3333, 0.5113], ["C", 0.0, 0.6667, 0.5113], ["C", 0.0, 0.1667, 0.5113], ["Si", 0.1667, 0.5, 0.4714], ["Si", 0.3333, 0.8333, 0.4714], ["Si", 0.1667, 1.0, 0.4714], ["Si", 0.3333, 0.3333, 0.4714], ["Si", 0.5, 0.6667, 0.4714], ["Si", 0.5, 0.1667, 0.4714], ["Si", 0.6667, 0.5, 0.4714], ["Si", 0.8333, 0.8333, 0.4714], ["Si", 0.6667, 1.0, 0.4714], ["Si", 0.8333, 0.3333, 0.4714], ["Si", 0.0, 0.6667, 0.4714], ["Si", 0.0, 0.1667, 0.4714], ["C", 0.1667, 0.6667, 0.4581], ["C", 0.3333, 0.0, 0.4581], ["C", 0.1667, 0.1667, 0.4581], ["C", 0.3333, 0.5, 0.4581], ["C", 0.5, 0.8333, 0.4581], ["C", 0.5, 0.3333, 0.4581], ["C", 0.6667, 0.6667, 0.4581], ["C", 0.8333, 0.0, 0.4581], ["C", 0.6667, 0.1667, 0.4581], ["C", 0.8333, 0.5, 0.4581], ["C", 0.0, 0.8333, 0.4581], ["C", 0.0, 0.3333, 0.4581], ["Si", 0.1667, 0.6667, 0.4183], ["Si", 0.3333, 0.0, 0.4183], ["Si", 0.1667, 0.1667, 0.4183], ["Si", 0.3333, 0.5, 0.4183], ["Si", 0.5, 0.8333, 0.4183], ["Si", 0.5, 0.3333, 0.4183], ["Si", 0.6667, 0.6667, 0.4183], ["Si", 0.8333, 0.0, 0.4183], ["Si", 0.6667, 0.1667, 0.4183], ["Si", 0.8333, 0.5, 0.4183], ["Si", 0.0, 0.8333, 0.4183], ["Si", 0.0, 0.3333, 0.4183], ["C", 1.0, 0.5, 0.4052], ["C", 0.1667, 0.8333, 0.4052], ["C", 0.0, 0.0, 0.4052], ["C", 0.1667, 0.3333, 0.4052], ["C", 0.3333, 0.6667, 0.4052], ["C", 0.3333, 0.1667, 0.4052], ["C", 0.5, 0.5, 0.4052], ["C", 0.6667, 0.8333, 0.4052], ["C", 0.5, 1.0, 0.4052], ["C", 0.6667, 0.3333, 0.4052], ["C", 0.8333, 0.6667, 0.4052], ["C", 0.8333, 0.1667, 0.4052], ["Si", 1.0, 0.5, 0.3653], ["Si", 0.1667, 0.8333, 0.3653], ["Si", 0.0, 0.0, 0.3653], ["Si", 0.1667, 0.3333, 0.3653], ["Si", 0.3333, 0.6667, 0.3653], ["Si", 0.3333, 0.1667, 0.3653], ["Si", 0.5, 0.5, 0.3653], ["Si", 0.6667, 0.8333, 0.3653], ["Si", 0.5, 1.0, 0.3653], ["Si", 0.6667, 0.3333, 0.3653], ["Si", 0.8333, 0.6667, 0.3653], ["Si", 0.8333, 0.1667, 0.3653], ["C", 0.1667, 0.6667, 0.352], ["C", 0.3333, 0.0, 0.352], ["C", 0.1667, 0.1667, 0.352], ["C", 0.3333, 0.5, 0.352], ["C", 0.5, 0.8333, 0.352], ["C", 0.5, 0.3333, 0.352], ["C", 0.6667, 0.6667, 0.352], ["C", 0.8333, 0.0, 0.352], ["C", 0.6667, 0.1667, 0.352], ["C", 0.8333, 0.5, 0.352], ["C", 0.0, 0.8333, 0.352], ["C", 0.0, 0.3333, 0.352], ["H", 0.1667, 0.6667, 0.3295], ["H", 0.3333, 0.0, 0.3295], ["H", 0.1667, 0.1667, 0.3295], ["H", 0.3333, 0.5, 0.3295], ["H", 0.5, 0.8333, 0.3295], ["H", 0.5, 0.3333, 0.3295], ["H", 0.6667, 0.6667, 0.3295], ["H", 0.8333, 0.0, 0.3295], ["H", 0.6667, 0.1667, 0.3295], ["H", 0.8333, 0.5, 0.3295], ["H", 0.0, 0.8333, 0.3295], ["H", 0.0, 0.3333, 0.3295], ["Si", 0.9997, 0.4971, 0.9995], ["Si", 0.1711, 0.84, 0.0003], ["Si", 0.9959, 0.0019, 0.0001], ["Si", 0.1603, 0.3351, 0.9977], ["Si", 0.3341, 0.6655, 0.9987], ["Si", 0.3395, 0.1753, 0.9992], ["Si", 0.5017, 0.4968, 0.9987], ["Si", 0.6714, 0.8393, 0.9999], ["Si", 0.4954, 0.0008, 0.9996], ["Si", 0.6634, 0.3357, 0.9992], ["Si", 0.8379, 0.667, 0.0001], ["Si", 0.8375, 0.1742, 0.9996], ["C", 0.1667, 0.6677, 0.0123], ["C", 0.3331, 0.0046, 0.0142], ["C", 0.165, 0.1679, 0.0115], ["C", 0.332, 0.498, 0.0119], ["C", 0.5, 0.8335, 0.0122], ["C", 0.4997, 0.3348, 0.0154], ["C", 0.6677, 0.6677, 0.0121], ["C", 0.8323, 0.0041, 0.0143], ["C", 0.6636, 0.1663, 0.0121], ["C", 0.8323, 0.4985, 0.0132], ["C", 0.0017, 0.8359, 0.0131], ["C", 0.9989, 0.3341, 0.0154], ["Si", 0.1669, 0.6667, 0.0524], ["Si", 0.3339, 0.0019, 0.0531], ["Si", 0.1669, 0.1675, 0.0521], ["Si", 0.3332, 0.4994, 0.0521], ["Si", 0.5004, 0.8336, 0.0524], ["Si", 0.5006, 0.334, 0.0536], ["Si", 0.6668, 0.6667, 0.0523], ["Si", 0.8336, 0.0016, 0.0532], ["Si", 0.6665, 0.1669, 0.0523], ["Si", 0.8334, 0.4995, 0.0527], ["Si", 0.0009, 0.8343, 0.0528], ["Si", 0.0007, 0.3339, 0.0536], ["C", 0.1667, 0.5, 0.0662], ["C", 0.3333, 0.8333, 0.0662], ["C", 0.1667, 1.0, 0.0662], ["C", 0.3333, 0.3333, 0.0662], ["C", 0.5, 0.6667, 0.0662], ["C", 0.5, 0.1667, 0.0662], ["C", 0.6667, 0.5, 0.0662], ["C", 0.8333, 0.8333, 0.0662], ["C", 0.6667, 1.0, 0.0662], ["C", 0.8333, 0.3333, 0.0662], ["C", 0.0, 0.6667, 0.0662], ["C", 0.0, 0.1667, 0.0662], ["Si", 0.1667, 0.5, 0.1061], ["Si", 0.3333, 0.8333, 0.1061], ["Si", 0.1667, 1.0, 0.1061], ["Si", 0.3333, 0.3333, 0.1061], ["Si", 0.5, 0.6667, 0.1061], ["Si", 0.5, 0.1667, 0.1061], ["Si", 0.6667, 0.5, 0.1061], ["Si", 0.8333, 0.8333, 0.1061], ["Si", 0.6667, 1.0, 0.1061], ["Si", 0.8333, 0.3333, 0.1061], ["Si", 0.0, 0.6667, 0.1061], ["Si", 0.0, 0.1667, 0.1061], ["C", 0.1667, 0.6667, 0.1194], ["C", 0.3333, 0.0, 0.1194], ["C", 0.1667, 0.1667, 0.1194], ["C", 0.3333, 0.5, 0.1194], ["C", 0.5, 0.8333, 0.1194], ["C", 0.5, 0.3333, 0.1194], ["C", 0.6667, 0.6667, 0.1194], ["C", 0.8333, 0.0, 0.1194], ["C", 0.6667, 0.1667, 0.1194], ["C", 0.8333, 0.5, 0.1194], ["C", 0.0, 0.8333, 0.1194], ["C", 0.0, 0.3333, 0.1194], ["Si", 0.1667, 0.6667, 0.1592], ["Si", 0.3333, 0.0, 0.1592], ["Si", 0.1667, 0.1667, 0.1592], ["Si", 0.3333, 0.5, 0.1592], ["Si", 0.5, 0.8333, 0.1592], ["Si", 0.5, 0.3333, 0.1592], ["Si", 0.6667, 0.6667, 0.1592], ["Si", 0.8333, 0.0, 0.1592], ["Si", 0.6667, 0.1667, 0.1592], ["Si", 0.8333, 0.5, 0.1592], ["Si", 0.0, 0.8333, 0.1592], ["Si", 0.0, 0.3333, 0.1592], ["C", 1.0, 0.5, 0.1723], ["C", 0.1667, 0.8333, 0.1723], ["C", 0.0, 0.0, 0.1723], ["C", 0.1667, 0.3333, 0.1723], ["C", 0.3333, 0.6667, 0.1723], ["C", 0.3333, 0.1667, 0.1723], ["C", 0.5, 0.5, 0.1723], ["C", 0.6667, 0.8333, 0.1723], ["C", 0.5, 1.0, 0.1723], ["C", 0.6667, 0.3333, 0.1723], ["C", 0.8333, 0.6667, 0.1723], ["C", 0.8333, 0.1667, 0.1723], ["Si", 1.0, 0.5, 0.2123], ["Si", 0.1667, 0.8333, 0.2123], ["Si", 0.0, 0.0, 0.2123], ["Si", 0.1667, 0.3333, 0.2123], ["Si", 0.3333, 0.6667, 0.2123], ["Si", 0.3333, 0.1667, 0.2123], ["Si", 0.5, 0.5, 0.2123], ["Si", 0.6667, 0.8333, 0.2123], ["Si", 0.5, 1.0, 0.2123], ["Si", 0.6667, 0.3333, 0.2123], ["Si", 0.8333, 0.6667, 0.2123], ["Si", 0.8333, 0.1667, 0.2123], ["C", 0.1667, 0.6667, 0.2255], ["C", 0.3333, 0.0, 0.2255], ["C", 0.1667, 0.1667, 0.2255], ["C", 0.3333, 0.5, 0.2255], ["C", 0.5, 0.8333, 0.2255], ["C", 0.5, 0.3333, 0.2255], ["C", 0.6667, 0.6667, 0.2255], ["C", 0.8333, 0.0, 0.2255], ["C", 0.6667, 0.1667, 0.2255], ["C", 0.8333, 0.5, 0.2255], ["C", 0.0, 0.8333, 0.2255], ["C", 0.0, 0.3333, 0.2255], ["H", 0.1667, 0.6667, 0.2481], ["H", 0.3333, 0.0, 0.2481], ["H", 0.1667, 0.1667, 0.2481], ["H", 0.3333, 0.5, 0.2481], ["H", 0.5, 0.8333, 0.2481], ["H", 0.5, 0.3333, 0.2481], ["H", 0.6667, 0.6667, 0.2481], ["H", 0.8333, 0.0, 0.2481], ["H", 0.6667, 0.1667, 0.2481], ["H", 0.8333, 0.5, 0.2481], ["H", 0.0, 0.8333, 0.2481], ["H", 0.0, 0.3333, 0.2481], ["O", 0.7463, 0.2951, 0.9098], ["O", 0.729, 0.5328, 0.8854], ["O", 0.9615, 0.4524, 0.8836], ["B", 0.7613, 0.916, 0.7873], ["Ge", 0.5931, 0.6227, 0.8215], ["B", 0.8561, 0.6483, 0.8936], ["B", 0.9796, 0.6577, 0.8102], ["O", 0.1978, 0.8579, 0.966], ["O", 0.9198, 0.5759, 0.7865], ["O", 0.6379, 0.7716, 0.7929], ["Ge", 0.627, 0.3554, 0.9003], ["B", 0.501, 0.333, 0.9548], ["O", 0.0548, 0.7464, 0.7493], ["B", 0.3101, 0.6801, 0.7829], ["O", 0.5055, 0.5268, 0.6112], ["O", 0.5749, 0.1638, 0.6543], ["O", 0.0023, 0.7994, 0.8096], ["B", 0.1441, 0.9512, 0.6786], ["B", 0.0285, 0.5764, 0.6784], ["O", 0.4504, 0.4979, 0.8], ["O", 0.8001, 0.2409, 0.7568], ["O", 0.0426, 0.5271, 0.7044], ["O", 0.9142, 0.7678, 0.876], ["O", 0.5453, 0.8676, 0.671], ["O", 0.0218, 0.9922, 0.6107], ["B", 0.5733, 0.6219, 0.7205], ["O", 0.511, 0.6445, 0.653], ["O", 0.6726, 0.3114, 0.7069], ["O", 0.9703, 0.2923, 0.7916], ["O", 0.6828, 0.5266, 0.8268], ["O", 0.2754, 0.5771, 0.8031], ["O", 0.9803, 0.3389, 0.9246], ["B", 0.5758, 0.9747, 0.6904], ["O", 0.6487, 0.2968, 0.6117], ["B", 0.6995, 0.1174, 0.7699], ["B", 0.2598, 0.2674, 0.6255], ["O", 0.3684, 0.2017, 0.9659], ["O", 0.9026, 0.5647, 0.6701], ["O", 0.5009, 0.2292, 0.8098], ["Ge", 0.615, 0.3401, 0.8363], ["O", 0.1537, 0.6369, 0.6624], ["O", 0.403, 0.23, 0.6873], ["B", 0.8311, 0.8895, 0.9542], ["B", 0.3115, 0.4687, 0.8033], ["O", 0.216, 0.9039, 0.6956], ["B", 0.5479, 0.219, 0.7835], ["O", 0.9632, 0.9824, 0.9663], ["O", 0.0684, 0.8701, 0.6567], ["O", 0.5293, 0.2782, 0.8684], ["B", 0.8741, 0.7108, 0.9395], ["Ge", 0.5803, 0.3011, 0.6754], ["B", 0.3282, 0.8922, 0.9537], ["O", 0.4676, 0.9857, 0.703], ["O", 0.0102, 0.5106, 0.6118], ["O", 0.9929, 0.4665, 0.9663], ["O", 0.7683, 0.3205, 0.8346], ["Ge", 0.9427, 0.4324, 0.8477], ["O", 0.4612, 0.9795, 0.9657], ["O", 0.63, 0.788, 0.6119], ["O", 0.6543, 0.4681, 0.6594], ["B", 0.5813, 0.1657, 0.6256], ["Ge", 0.6542, 0.4121, 0.7336], ["O", 0.7288, 0.0055, 0.7741], ["O", 0.5418, 0.6974, 0.7022], ["B", 0.9111, 0.8491, 0.8127], ["O", 0.8622, 0.6664, 0.9666], ["O", 0.5745, 0.1054, 0.7792], ["O", 0.2233, 0.7379, 0.7802], ["B", 0.0073, 0.4028, 0.718], ["O", 0.7149, 0.0693, 0.6989], ["B", 0.5748, 0.7676, 0.8702], ["B", 0.8159, 0.7954, 0.8641], ["B", 0.2773, 0.2022, 0.6747], ["B", 0.8952, 0.3604, 0.9069], ["O", 0.3141, 0.6608, 0.6117], ["O", 0.2017, 0.3315, 0.8063], ["O", 0.4971, 0.8165, 0.8829], ["O", 0.7971, 0.7187, 0.6634], ["O", 0.3052, 0.5997, 0.9149], ["O", 0.8695, 0.1978, 0.6601], ["B", 0.5493, 0.6554, 0.6256], ["B", 0.3216, 0.6833, 0.937], ["O", 0.1743, 0.8176, 0.6112], ["Ge", 0.9161, 0.8565, 0.6382], ["O", 0.2717, 0.286, 0.6536], ["O", 0.6175, 0.6824, 0.7476], ["O", 0.6336, 0.3356, 0.966], ["O", 0.8947, 0.938, 0.7935], ["B", 0.9333, 0.626, 0.7592], ["O", 0.8093, 0.808, 0.8345], ["O", 0.9153, 0.6485, 0.9193], ["O", 0.0421, 0.4159, 0.7469], ["O", 0.5118, 0.6664, 0.8481], ["O", 0.564, 0.4919, 0.7165], ["O", 0.0103, 0.6077, 0.8338], ["O", 0.3385, 0.6607, 0.9647], ["O", 0.1856, 0.3226, 0.6112], ["B", 0.9862, 0.3323, 0.9544], ["O", 0.7142, 0.809, 0.8783], ["O", 0.1523, 0.0834, 0.6835], ["O", 0.3227, 0.8138, 0.9301], ["O", 0.8244, 0.5578, 0.7405], ["O", 0.9456, 0.2686, 0.7069], ["O", 0.8494, 0.7036, 0.6121], ["O", 0.0484, 0.3554, 0.8385], ["B", 0.5493, 0.7152, 0.767], ["O", 0.8493, 0.9757, 0.6482], ["B", 0.1954, 0.7921, 0.7558], ["B", 0.7887, 0.588, 0.664], ["B", 0.8422, 0.176, 0.6882], ["Ge", 0.2974, 0.7114, 0.8857], ["O", 0.8581, 0.1994, 0.9662], ["B", 0.0721, 0.3268, 0.8119], ["Ge", 0.162, 0.6617, 0.6265], ["O", 0.8352, 0.8104, 0.9319], ["O", 0.6994, 0.856, 0.9657], ["O", 0.3242, 0.1974, 0.612], ["O", 0.4234, 0.7129, 0.7646], ["O", 0.5029, 0.4669, 0.9655], ["O", 0.3083, 0.8848, 0.7399], ["O", 0.5159, 0.0337, 0.612], ["B", 0.943, 0.3164, 0.7648], ["B", 0.3282, 0.9256, 0.7119], ["O", 0.4989, 0.3301, 0.9246], ["B", 0.8522, 0.0984, 0.6398], ["B", 0.5367, 0.7373, 0.6746], ["O", 0.8328, 0.1386, 0.6128], ["O", 0.1209, 0.332, 0.9649], ["O", 0.5609, 0.3163, 0.7634]]}, "definitions": "The barrier for holes is the channel's valence edge less the insulator's, and that for electrons is the insulator's conduction edge less the channel's. By our own rule, the glass's valence edge passes over one filled level for every 20 anions, which in oxides usually puts it 0.2 to 0.7 eV under the highest, and with nitrogen can put it further. Its conduction edge passes over up to as many empty levels that are spread over fewer than ten atoms.", "run_times": ["r²SCAN and HSE06 on the channel's crystal (8 atoms): 8 s on 16 vCPUs (Intel Xeon).", "melt, quench and vibrations of the glass with PET-MAD, 6 runs (130 atoms): 2,185 to 4,788 s each on 4 vCPUs (AMD EPYC, Intel Xeon).", "r²SCAN relaxation of the glass in the DFT code, 6 runs (130 atoms): 280 to 979 s each on 16 vCPUs (AMD EPYC, Intel Xeon).", "levels of the glass in the DFT code, once with HSE06 and twice with dielectric-dependent PBE0, 6 runs (130 atoms): 328 to 1,250 s each on 16 vCPUs (AMD EPYC, Intel Xeon).", "melt and quench of the insulator on the channel with PET-MAD, 10 runs (297 atoms): 1,166 to 2,501 s each on 16 vCPUs (AMD EPYC, Intel Xeon).", "r²SCAN relaxation of the stack in the DFT code, 10 runs (393 atoms): 218 to 578 s each on 16 vCPUs (AMD EPYC, Intel Xeon)."]}